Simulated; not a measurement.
{"formula": "La2Zn2Ga", "space_group": "C2/m", "property": "plasma frequency and Fermi velocity", "method": {"name": "r²SCAN", "program": "The DFT code and BoltzTraP2 26.3.1", "known_error": "In our tests on 28 metals, its plasma frequencies missed the measured ones by 13% in the median and were mostly too high, most of all in the magnets Fe and FeSn, at 1.7 and 2.6 times the measured."}, "notes": ["BoltzTraP2 interpolated the bands from 1876 irreducible k-points. The sums over the Fermi surface are at 300 K, without spin–orbit coupling. The plasma frequency is Drude's, unscreened. All electrons are taken to have one mean free path λ, which isn't calculated. Correlations that make electrons heavier are left out.", "These are the figures of the magnetic order that is given, and can change much with that order."], "caution": "The crystal's structure or ground state is in some doubt; see the notes after the results.", "values": {"plasma_frequency_eV": 2.28, "rms_fermi_velocity_1e5_m_per_s": 2.57, "resistivity_times_mean_free_path_1e-16_ohm_m2": 26.8, "lowest_plasma_frequency_eV": 1.9, "highest_plasma_frequency_eV": 2.53, "resistivity_times_mean_free_path_along_best_axis_1e-16_ohm_m2": 21.0, "resistivity_times_mean_free_path_along_worst_axis_1e-16_ohm_m2": 37.7, "spin_polarisation_of_current_percent": 2}, "structure": {"cell": {"a": 11.113, "b": 4.617, "c": 10.246, "beta": 114.2}, "sites": [["La", "4i", 0.0834, 0, 0.3656], ["La", "4i", 0.1861, 0, 0.0552], ["Zn", "4i", 0.3911, 0, 0.3832], ["Zn", "4i", 0.4832, 0, 0.8665], ["Ga", "4i", 0.2313, 0, 0.7131]], "relaxed_in": "r²SCAN", "starting_structure": "a calculated one from the Alexandria database"}, "ground_state": {"method": "r²SCAN", "program": "dft", "energy_above_hull_meV_per_atom": 57, "magnetic_order": "ferromagnetic", "kind_of_order_is_decided_in_this_method": false}, "notes_on_the_results": {"notes": ["The plasma frequency is 2.53 eV at 9° from c, 2.38 along b and 1.90 at 9° from the normal to the bc plane, with a root mean square of 2.28.", "The resistivity times λ is 21.0 × 10⁻¹⁶ Ω m² at 8° from c, 26.5 along b and 37.7 at 8° from the normal to the bc plane, with a harmonic mean of 26.8.", "The mean plasma frequency is 1.63 eV for the majority spin and 1.59 eV for the minority spin, which add in squares. In these sums the two spins have 0.32 and 0.41 states per eV and atom, with root-mean-square velocities of 2.78 and 2.39 × 10⁵ m/s. With one relaxation time, the current's spin polarisation is 2%, in favour of the majority spin.", "The remaining notes are on the crystal's structure and ground state.", "Started from a learned potential's guess instead, DFT relaxes the crystal into another form, with space group C2/m and 24.47 Å³ per atom, which is 23 meV per atom lower.", "Another structure of this formula, one from Alexandria in space group C2/m too but with its atoms arranged differently, lies 23 meV per atom below the crystal.", "The magnetic order is undecided, since the lowest states are too close to rank with confidence. DFT often gives a metal weak moments that the real one lacks, so this one's may not be real."]}, "run_times": {"this_property": ["r²SCAN single point with band energies, 8 runs (10 atoms, 450 k-points, spin-polarised): from 74 s (bands at 94 k-points) to 2.2 min (bands at 320 k-points) on 16 vCPUs (Intel Xeon), summing to 14 min.", "BoltzTraP2, band interpolation and Boltzmann transport, 4 runs (10 atoms, 12 bands): from 3 s (94 irreducible k-points) to 22 s (1,876 irreducible k-points) on 4 vCPUs (AMD EPYC), summing to 33 s.", "Together these used 3.8 vCPU-hours."]}}